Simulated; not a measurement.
{"formula": "TlCoInCl6", "space_group": "C2", "property": "orbital make-up of the electronic states", "method": {"name": "r²SCAN+U+rVV10 (U = 2.3 eV on Co), with Löwdin's projections of the states", "program": "our DFT code", "known_error": "In our tests on eleven compounds of Cr to Ni, VASP's U, which acts on other orbitals than our DFT code's, gave the d states 1 to 9 points more of the valence edge, in one made the lowest empty state another band's, and moved the d states' centre up by up to 0.4 eV and the anion's p down by up to 0.6 in the five where those were compared, while another choice of orbitals often changes a share by 10 to 60% of itself."}, "notes": ["Our DFT code projects the states on free atoms' orbitals, made orthogonal by Löwdin's method, and our own script averages over energy, so counts and shares are approximate.", "A shell's centre is the mean energy of the middle 80% of its filled states, over all its element's atoms, and its marks are the means around their 10% and 90% points. Its count includes its share of the bonds, so a formally empty shell has one too.", "Energies are from the valence-band top, and states are counted down to −12 eV, or −17 for Tl 6s, Tl 6p, In 5s, In 5p and Cl 3p. A shell may have gaps between its marks, so its centre is a mean and needn't be a level. Weight in a distant band can pull a mark far out, and the centre too.", "The U lowers the filled states of the shell that it acts on and raises the empty ones, so these figures depend on its size.", "The shares of the highest filled and the lowest empty state are means over any states that are degenerate with them. Those within 0.3 eV can differ, since a flatter band nearby can outweigh that state.", "The rest of the states lies in shells that aren't named, such as most elements' outer s, or in no orbital, as between the atoms. Most metals' empty p shells aren't projected on, so their neighbours' counts and shares take in part of that weight.", "These states are calculated without spin–orbit coupling, which would split In 5p and Tl 6p.", "The remaining notes are on the crystal's structure and ground state.", "The crystal's structure is within 0.1 Å of space group P312.", "In our tests on five chlorides and bromides, the gap in r²SCAN with a U was up to 1.5 eV too narrow.", "r²SCAN+U+rVV10 can choose the wrong magnetic order, or give one to a crystal that really has none.", "With a U, an order of the d orbitals can distort a crystal far more than it really does."], "caution": "The crystal's structure or ground state is in some doubt; see the notes after the results.", "values": {"filled_shells": {"Tl 6s": {"electrons_per_atom": 2.0, "centre_eV": -2.78, "lower_mark_eV": -4.7, "upper_mark_eV": -0.3}, "Tl 6p": {"electrons_per_atom": 0.7, "centre_eV": null, "lower_mark_eV": null, "upper_mark_eV": -1.3}, "Co 3d": {"electrons_per_atom": 7.2, "centre_eV": -3.14, "lower_mark_eV": -4.9, "upper_mark_eV": -0.8}, "In 5s": {"electrons_per_atom": 0.8, "centre_eV": -6.72, "lower_mark_eV": -15.0, "upper_mark_eV": -4.2}, "In 5p": {"electrons_per_atom": 1.4, "centre_eV": null, "lower_mark_eV": null, "upper_mark_eV": -2.3}, "Cl 3p": {"electrons_per_atom": 5.5, "centre_eV": -2.15, "lower_mark_eV": -4.3, "upper_mark_eV": -0.9}}, "shares_within_0.3_eV_of_the_valence_band_top_percent": {"Cl 3p": 65, "Tl 6s": 25, "Co 3d": 8, "the rest": 1}, "shares_within_0.3_eV_of_the_conduction_band_bottom_percent": {"Co 3d": 90, "Cl 3p": 4, "In 5s": 3, "Tl 6p": 1, "the rest": 2}, "shares_of_the_highest_filled_state_percent": {"Cl 3p": 65, "Tl 6s": 28, "Co 3d": 6, "the rest": 1}, "shares_of_the_lowest_empty_state_percent": {"Co 3d": 88, "Cl 3p": 5, "In 5s": 4, "Tl 6p": 1, "the rest": 3}}, "structure": {"cell": {"a": 6.426, "b": 11.189, "c": 6.962, "beta": 90.16}, "sites": [["Tl", "2a", 0, 0, 0], ["Co", "2b", 0, 0.6666, 0.5], ["In", "2b", 0, 0.3336, 0.5], ["Cl", "4c", 0.1243, 0.5042, 0.7078], ["Cl", "4c", 0.1774, 0.813, 0.7042], ["Cl", "4c", 0.1904, 0.1826, 0.705]], "relaxed_in": "r²SCAN+U+rVV10 (U = 2.3 eV on Co)", "starting_structure": "a calculated one from the Alexandria database"}, "ground_state": {"method": "r²SCAN+U+rVV10", "program": "our DFT code", "energy_above_hull_meV_per_atom": 24, "magnetic_order": "antiferromagnetic", "kind_of_order_is_decided_in_this_method": false}, "notes_on_the_results": {"notes": ["Part of Tl 6p lies far down, among the s bands, which pull its lower mark down to −14.9 eV, and can pull its centre too, which comes out at −5.01 eV, so neither is given as a value.", "Part of In 5p lies far down, among the s bands, which pull its lower mark down to −14.7 eV, and can pull its centre too, which comes out at −7.79 eV, so neither is given as a value.", "The remaining notes are on the crystal's structure and ground state.", "The crystal's relaxation began in space group P312 with 9 atoms in the primitive cell, and didn't keep that symmetry.", "The magnetic order is undecided, since the lowest states are too close to rank with confidence.", "The gap depends on the order: in r²SCAN+U+rVV10 and on the same k-points, another state, with a net moment of 3.0 μB per formula unit, has a gap that is 0.18 eV narrower.", "The electrons with a U may settle in several states, and this is the lowest that a search found in this cell."]}, "run_times": {"this_property": ["Our DFT code, r²SCAN+U+rVV10 single point with density of states (18 atoms, 45 k-points, 490-point k-mesh for the density of states, spin-polarised): 7.7 min on 16 vCPUs (AMD EPYC)."]}}